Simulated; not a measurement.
{"formula": "Er5Mo2O12", "space_group": "C2", "property": "band gap", "method": {"name": "HSE06, without phonons or spin–orbit coupling", "program": "our DFT code", "known_error": "In our one test on a magnet of a 4d or 5d metal HSE06's gap was about 2 eV wider than the measured one, and in 44 magnetic insulators of 3d metals it missed by 0.7 eV on average."}, "notes": ["Whether the gap is direct is judged in the zone of the magnetic cell, which is twice as large as the crystal's primitive cell and folds its bands.", "Real 4f levels can lie within the gap, and absorb light below it.", "An atomic sphere holds only a third to three quarters of a 4d or 5d ion's spin.", "The remaining notes are on the crystal's structure and ground state.", "Er is calculated as trivalent, with its 4f electrons held in the core, so their moment and levels are left out. Its PAW file is pslibrary's, regenerated with an added f projector that was set by agreement with VASP.", "The gap in r²SCAN+U may be too narrow, but a U on Mo or W can also open a gap in a crystal that is really a metal.", "r²SCAN+U can choose the wrong magnetic order, or give one to a crystal that really has none.", "A U can give moments to a compound with one d electron that really has none, as it does the metal SrVO₃, and VO₂, whose ions really pair.", "With a U, an order of the d orbitals can distort a crystal far more than it really does."], "caution": "Some of these results are doubtful; see the notes after them.", "values": {"band_gap_eV": 1.49, "gap_type": "indirect, but nearly direct", "least_direct_gap_eV": 1.51, "sizes_of_the_largest_moments_within_atomic_spheres_μB": {"Mo": 0.48}}, "structure": {"cell": {"a": 12.12, "b": 5.702, "c": 7.407, "beta": 107.99}, "sites": [["Er", "2a", 0, 0, 0], ["Er", "4c", 0.1862, 0.4955, 0.3214], ["Er", "4c", 0.1958, 0.4996, 0.8615], ["Mo", "2b", 0, 0.2054, 0.5], ["Mo", "2b", 0, 0.7613, 0.5], ["O", "4c", 0.0003, 0.4869, 0.6861], ["O", "4c", 0.0014, 0.9852, 0.2955], ["O", "4c", 0.1531, 0.2496, 0.0718], ["O", "4c", 0.1559, 0.7452, 0.0761], ["O", "4c", 0.1607, 0.2504, 0.5838], ["O", "4c", 0.1701, 0.7328, 0.5855]], "relaxed_in": "r²SCAN+U (U = 2.7 eV on Mo)", "starting_structure": "a calculated one from the Materials Project"}, "ground_state": {"method": "r²SCAN+U", "program": "our DFT code", "energy_above_hull_meV_per_atom": 0, "band_gap_eV": 1.34, "magnetic_order_without_4f_moments": "antiferromagnetic"}, "notes_on_the_results": {"notes": ["HSE06 can hold up moments and open a false gap in a compound of a 4d or 5d metal that is really a metal, as many ruthenates and molybdates are.", "The remaining notes are on the crystal's structure and ground state.", "The crystal's relaxation began in space group C2/m with 19 atoms in the primitive cell, and didn't keep that symmetry."]}, "run_times": {"this_property": ["Our DFT code, HSE06 single point with band energies, 2 runs (38 atoms, 18 k-points, bands at 6 k-points, spin-polarised): 16 to 17 min each on 32 vCPUs (AMD EPYC).", "Our DFT code, PBEsol+U single point, 2 runs (38 atoms, 8 k-points, spin-polarised): 58 to 71 s each on 4 vCPUs (AMD EPYC).", "Our DFT code, PBEsol+U search for the lowest filling of the orbitals (38 atoms, 8 k-points, spin-polarised, light settings): 3.5 min on 4 vCPUs (AMD EPYC).", "Together these used 18 vCPU-hours."]}}